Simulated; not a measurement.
{"formula": "LaZr2Zn", "space_group": "P4mm", "property": "relaxed structure and formation energy", "method": {"name": "r²SCAN", "program": "dft", "known_error": "On alloys and other crystals with few anions or none in our tests, it missed measured formation enthalpies by 0.05 eV per atom and volumes by 1.5% on average. Its competing phases and elements may have used any of our builds. Put on one zero, their energies agreed within 0.13 meV per atom in nine of ten, but about one magnetic run in fifty ended in another state."}, "notes": ["A learned potential took the relaxation's first steps, and DFT finished it. No distortion of lower symmetry was looked for, except any that an order of spins or orbitals brings, so the crystal may be unstable against one.", "The hull is built from a list of measured and predicted phases of these elements, in the same method. Most of those were relaxed by a learned potential and then loosely by DFT, which in a few left the potential's cell as it was.", "In our tests the cohesive energies of 22 transition metals missed by 0.4 eV per atom on average, and a compound carries its elements' errors in proportion.", "The states at the Fermi level are averaged over about 0.1 eV.", "A label such as Zr1 counts that element's sites, in the structure's order.", "Our list of phases has no other structure of this formula, so none was compared."], "values": {"formation_energy_eV_per_atom": -0.063, "energy_above_hull_meV_per_atom": 108, "cohesive_energy_eV_per_atom": 4.26, "band_gap_eV": 0.0, "states_at_fermi_level_per_eV_per_atom": 1.15, "unenhanced_sommerfeld_coefficient_mJ_per_K2_per_mol_of_atoms": 2.71, "density_g_per_cm3": 6.6, "volume_Å3_per_atom": 24.34, "magnetic_order": "none", "dimensions_of_bonding": 3, "is_polar": true, "nearest_neighbours_Å": {"Zr–Zn": 2.91, "Zr–Zr": 3.13, "La–Zn": 3.24}, "neighbours": {"La": "4 Zn at 3.24 Å, 4 La at 3.31 Å and 4 Zr at 3.68 Å", "Zr1": "4 Zn at 2.91 Å and 8 Zr (4 at 3.13 and 4 at 3.31 Å) [cuboctahedron]", "Zr2": "8 Zr (4 at 3.13 and 4 at 3.31 Å) and 4 La at 3.68 Å", "Zn": "4 Zr at 2.91 Å, 4 La at 3.24 Å and 4 Zn at 3.31 Å"}, "lowest_mixture_of_other_formulas": [{"formula": "La2Zn", "space_group": "I4/mmm", "share_of_atoms": 0.375, "formation_energy_eV_per_atom": -0.242, "structure_is_by_analogy": true}, {"formula": "Zr", "share_of_atoms": 0.375}, {"formula": "ZrZn", "space_group": "Pm-3m", "share_of_atoms": 0.25, "formation_energy_eV_per_atom": -0.322, "structure_is_from": "the Materials Project"}], "energy_above_that_mixture_meV_per_atom": 108}, "structure": {"cell": {"a": 3.313, "c": 8.868}, "sites": [["La", "1a", 0, 0, 0], ["Zr", "1a", 0, 0, 0.4461], ["Zr", "1b", 0.5, 0.5, 0.6807], ["Zn", "1b", 0.5, 0.5, 0.2522]], "relaxed_in": "r²SCAN", "before_relaxation": {"source": "a calculated one from the Alexandria database", "space_group": "P4mm", "cell": {"a": 3.301, "c": 8.914}, "sites": [["La", "1a", 0, 0, 0], ["Zr", "1a", 0, 0, 0.4535], ["Zr", "1b", 0.5, 0.5, 0.6894], ["Zn", "1b", 0.5, 0.5, 0.2526]]}}, "notes_on_the_results": {"notes": ["The formation energy is relative to double hcp La, ω-Zr (lower in r²SCAN than its usual form) and hcp Zn.", "No lower state came from starting with parallel or opposed spins."]}, "run_times": {"relaxation_and_ground_state": ["The learned potential PET-MAD, first guess at the structure, which DFT may not use (4 atoms): 11 s on 4 vCPUs (Intel Xeon).", "r²SCAN single point, 16 runs: from 8 s (4 atoms, 324 k-points, light settings) to 42 s (8 atoms, 200 k-points, spin-polarised, light settings) on 4 vCPUs (AMD EPYC), summing to 4.9 min.", "r²SCAN relaxation (4 atoms, 384 k-points, 6 steps): 16 s on 4 vCPUs (AMD EPYC).", "r²SCAN relaxation (4 atoms, 2,250 k-points, 5 steps): 17 s on 16 vCPUs (AMD EPYC).", "r²SCAN single point with band energies (4 atoms, 432 k-points, bands at 205 k-points): 22 s on 4 vCPUs (AMD EPYC).", "Together these used 27 vCPU-minutes."]}}